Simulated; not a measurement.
{"formula": "LaNi4Rh", "space_group": "Cmmm", "property": "orbital make-up of the electronic states", "method": {"name": "r²SCAN, with Löwdin's projections of the states", "program": "our DFT code", "known_error": "In our tests on 61 crystals, our DFT code and VASP agreed within 0.05 eV on a centre and 1 point on a share nine times in ten, but another choice of orbitals often changes a share by 10 to 60% of itself, and typically moves a centre by 0.1 eV, or by 0.3 for an early metal's d and 0.7 for a metal's p."}, "notes": ["Our DFT code projects the states on free atoms' orbitals, made orthogonal by Löwdin's method, and our own script averages over energy, so counts and shares are approximate.", "A shell's centre is the mean energy of the middle 80% of its filled states, over all its element's atoms, and its marks are the means around their 10% and 90% points. Its count includes its share of the bonds, so a formally empty shell has one too.", "Energies are from the Fermi level, and states are counted down to −12 eV, or −17 for La 5d. A shell may have gaps between its marks, so its centre is a mean and needn't be a level. Weight in a distant band can pull a mark far out, and the centre too.", "Densities of states are of both spins, and are converged to about 5%, except beside narrow peaks and in dips. Those at the Fermi level are averaged over about 0.1 eV, so beside a steep edge they take in its tail.", "The rest of the states lies in shells that aren't named, such as most elements' outer s, or in no orbital, as between the atoms. Most metals' empty p shells aren't projected on, so their neighbours' counts and shares take in part of that weight.", "The d shell of La is wide enough to take in part of the neighbours' states, so its weight in the filled states and at the Fermi level can be too high.", "The f shell of La is empty in the free atom, so its count is mixed in from other states, and its weight in the filled states and at the Fermi level depends much on the projection.", "The remaining notes are on the crystal's structure and ground state.", "r²SCAN can give a metal moments that are too large, or that the real one lacks, and can choose the wrong order."], "structure": {"cell": {"a": 4.885, "b": 9.048, "c": 3.984}, "sites": [["La", "2a", 0, 0, 0], ["Ni", "4f", 0.25, 0.25, 0.5], ["Ni", "4i", 0, 0.3186, 0], ["Rh", "2c", 0.5, 0, 0.5]], "relaxed_in": "r²SCAN", "starting_structure": "a calculated one from the Materials Project"}, "values": {"filled_shells": {"La 5d": {"electrons_per_atom": 2.4, "centre_eV": -2.79, "lower_mark_eV": -4.9, "upper_mark_eV": -0.8}, "La 4f": {"electrons_per_atom": 0.2, "centre_eV": -1.78, "lower_mark_eV": -3.6, "upper_mark_eV": -0.4}, "Ni 3d": {"electrons_per_atom": 8.8, "centre_eV": -1.86, "lower_mark_eV": -3.5, "upper_mark_eV": -0.5}, "Rh 4d": {"electrons_per_atom": 8.4, "centre_eV": -2.38, "lower_mark_eV": -4.2, "upper_mark_eV": -0.6}}, "states_at_the_fermi_level_per_eV_per_atom": 0.77, "mean_states_per_eV_per_atom_in_ranges_from_the_fermi_level": {"−1.5 to 0 eV": 2.09, "−0.3 to 0 eV": 1.17, "0 to 0.3 eV": 0.67, "0 to 1.5 eV": 0.55}, "shares_at_the_fermi_level_percent": {"Ni 3d": 66, "Rh 4d": 16, "La 5d": 5, "La 4f": 1, "the rest": 12}, "states_at_the_fermi_level_per_eV_per_atom_of_its_element": {"La 5d": 0.23, "La 4f": 0.052, "Ni 3d": 0.76, "Rh 4d": 0.73}}, "ground_state": {"method": "r²SCAN", "program": "our DFT code", "energy_above_hull_meV_per_atom": 6, "magnetic_order": "ferromagnetic"}, "notes_on_the_results": {"notes": ["Within 1.5 eV of the Fermi level the density of states, per eV and atom and averaged over about 0.1 eV, is highest (2.95) at −1.20 eV. Within 1.5 eV of the Fermi level it is lowest (0.35) at +1.15 eV."]}, "run_times": {"this_property": ["Our DFT code, r²SCAN single point with density of states (6 atoms, 576 k-points, 3,825-point k-mesh for the density of states, spin-polarised): 44 s on 16 vCPUs (AMD EPYC)."]}}